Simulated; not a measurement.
{"formula": "CaSc2MgAu4", "space_group": "R-3m", "property": "Bader charges", "method": {"name": "r²SCAN, with Bader's analysis of the density", "program": "our DFT code", "known_error": "In our tests on over 100 crystals, our DFT code's and VASP's mean charges of an element differed by 0.01 e in the median, and by about 0.3 e at most, in perchlorates, where our DFT code's match a calculation with all the electrons."}, "notes": ["A Bader charge is not an oxidation state: in a salt it's usually smaller, and in an alloy it also counts how the atoms share the space.", "Our own script averages the atoms' charges, and gives any maximum of the density on a bond between two like atoms of a non-metal or metalloid to those atoms.", "Electrons between the atoms, as in an electride, count as an atom's unless the density has a maximum there.", "The values leave out spin–orbit coupling."], "values": {"mean_charges_e": {"Ca": 1.38, "Sc": 1.64, "Mg": 1.6, "Au": -1.57}, "mean_basin_volumes_Å3": {"Ca": 12.7, "Sc": 11.4, "Mg": 5.8, "Au": 29.4}}, "structure": {"cell": {"a": 4.752, "c": 24.378}, "sites": [["Ca", "3a", 0, 0, 0], ["Sc", "6c", 0, 0, 0.245], ["Mg", "3b", 0, 0, 0.5], ["Au", "6c", 0, 0, 0.1269], ["Au", "6c", 0, 0, 0.3872]], "relaxed_in": "r²SCAN", "starting_structure": "a calculated one from the Alexandria database"}, "ground_state": {"method": "r²SCAN", "program": "our DFT code", "energy_above_hull_meV_per_atom": 50, "magnetic_order": "none"}, "run_times": {"this_property": ["Our DFT code, r²SCAN single point with Bader charges (8 atoms, 578 k-points): 20 s on 4 vCPUs (AMD EPYC)."]}}